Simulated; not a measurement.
{"formula": "Sc6GaSn2", "space_group": "P-62m", "property": "plasma frequency and Fermi velocity", "method": {"name": "r²SCAN", "program": "The DFT code and BoltzTraP2 26.3.1", "known_error": "In our tests on 28 metals, its plasma frequencies missed the measured ones by 13% in the median and were mostly too high, most of all in the magnets Fe and FeSn, at 1.7 and 2.6 times the measured."}, "notes": ["BoltzTraP2 interpolated the bands from 108 irreducible k-points. The sums over the Fermi surface are at 300 K, without spin–orbit coupling. The plasma frequency is Drude's, unscreened. All electrons are taken to have one mean free path λ, which isn't calculated. Correlations that make electrons heavier are left out.", "These are the figures of the magnetic order that is given, and can change much with that order.", "The remaining notes are on the crystal's structure and ground state.", "r²SCAN can give a metal moments that are too large, or that the real one lacks, and can choose the wrong order."], "values": {"plasma_frequency_eV": 2.01, "rms_fermi_velocity_1e5_m_per_s": 2.73, "resistivity_times_mean_free_path_1e-16_ohm_m2": 35.3, "lowest_plasma_frequency_eV": 1.37, "highest_plasma_frequency_eV": 2.89, "resistivity_times_mean_free_path_along_best_axis_1e-16_ohm_m2": 17.0, "resistivity_times_mean_free_path_along_worst_axis_1e-16_ohm_m2": 76.1, "spin_polarisation_of_current_percent": 64}, "structure": {"cell": {"a": 7.686, "c": 4.057}, "sites": [["Sc", "3f", 0.4045, 0, 0], ["Sc", "3g", 0.7564, 0, 0.5], ["Ga", "1a", 0, 0, 0], ["Sn", "2d", "1/3", "2/3", 0.5]], "relaxed_in": "r²SCAN", "starting_structure": "a calculated one from the Alexandria database"}, "ground_state": {"method": "r²SCAN", "program": "dft", "energy_above_hull_meV_per_atom": 0, "magnetic_order": "ferromagnetic"}, "notes_on_the_results": {"notes": ["The plasma frequency is 1.37 eV in the ab plane and 2.89 along c, with a root mean square of 2.01.", "The resistivity times λ is 76.1 × 10⁻¹⁶ Ω m² in the ab plane and 17.0 along c, with a harmonic mean of 35.3.", "The mean plasma frequency is 1.82 eV for the majority spin and 0.85 eV for the minority spin, which add in squares. In these sums the two spins have 0.44 and 0.03 states per eV and atom, with root-mean-square velocities of 2.57 and 4.42 × 10⁵ m/s. With one relaxation time, the current's spin polarisation is 64%, in favour of the majority spin."]}, "run_times": {"this_property": ["r²SCAN single point with band energies, 3 runs (9 atoms, 588 k-points, spin-polarised): from 26 s (bands at 49 k-points) to 46 s (bands at 320 k-points) on 16 vCPUs (AMD EPYC), summing to 1.7 min.", "BoltzTraP2, band interpolation and Boltzmann transport, 2 runs (9 atoms, 13 bands): 4 s (49 irreducible k-points) and 5 s (108 irreducible k-points) on 4 vCPUs (AMD EPYC).", "Together these used 28 vCPU-minutes."]}}